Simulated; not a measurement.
{"formula": "Na6MgS4", "space_group": "P6_3mc", "property": "point defect", "of": {"defect": "Al on Mg's site"}, "method": {"name": "HSE06 supercell at one k-point, with the atoms held where r²SCAN left them after a search in PBEsol, and corrected for its size", "program": "VASP 6.6.1, with our DFT code for the band gap and the permittivities, and pydefect 0.10.1 for the correction"}, "notes": ["Charges from +1 to −1 were calculated, in a supercell of 66 atoms whose images lie 11.4 Å apart. There, at one mean-value k-point, away from Γ, VASP relaxed eight defect structures with PBEsol, and then, with r²SCAN, the best at each charge that the defect held. A relaxation stops, often at its first step in the second functional, once it is predicted to gain under 4 meV more in the first or 8 meV in the second, and that gain is counted. One that runs out of steps may have up to 50 meV left. The size correction (after Kumagai and Oba) uses a static permittivity of 7.9.", "Only the nearest neighbours are listed, so longer bonds may be left out.", "The remaining notes are on the crystal's structure and ground state.", "The gap in r²SCAN is typically 20 to 30% too narrow, by our tests."], "caution": "Some of these results are doubtful; see the notes after them.", "values": {"host_band_gap_eV": 3.56, "stable_charges": [1, 0], "transition_levels": [{"charges": "+1/0", "above_valence_band_eV": 3.49, "below_conduction_band_eV": 0.07, "kind": "shallow donor"}]}, "structure": {"cell": {"a": 9.001, "c": 6.933}, "sites": [["Na", "6c", 0.146, 0.854, 0], ["Na", "6c", 0.467, 0.533, 0.3301], ["Mg", "2b", "1/3", "2/3", 0.713], ["S", "2b", "1/3", "2/3", 0.0632], ["S", "6c", 0.1856, 0.8144, 0.6041]], "relaxed_in": "r²SCAN", "starting_structure": "a guess, made by putting other elements into another crystal's structure, and relaxing or resizing it with learned potentials"}, "ground_state": {"method": "r²SCAN", "program": "our DFT code", "energy_above_hull_meV_per_atom": 0, "magnetic_order": "none"}, "notes_on_the_results": {"notes": ["VASP then ran HSE06 on two of the defect's structures and on the perfect cell, with the atoms held. Those are the states that were stable in r²SCAN or might become so, and the hybrid hasn't tested any other charge. The valence-band top is the perfect cell's highest level, moved by r²SCAN's step from its k-point to the true top, and the gap of 3.6 eV is HSE06's by our DFT code.", "As the Fermi level rises through the gap, the defect's charge goes from +1 to 0. (+1/0) is shallow: no deeper state of its electron was found, and a hydrogen-like model with a calculated band mass of 0.32 free-electron masses binds it by roughly 0.069 eV. No negative state was found to be stable in the gap.", "Counting from the valence-band top, the study from r²SCAN's energies, in the same gap, has (+1/0) shallow, about 0.069 eV from the conduction-band bottom by a hydrogen-like model.", "At a charge of +1, it has 4 S at 2.27 Å, where Mg had 4 S at 2.42 Å.", "In HSE06 some of the charge is in a band at a charge of 0, so that state is left out.", "At a charge of −1 the extra electrons spread widely from each of the search's usual starting structures that settled in PBEsol, whose conduction band lies too low. So two distorted starting structures were relaxed again at a k-point where that band lies 0.65 eV higher. The lowest structure that kept those electrons localised was relaxed in r²SCAN at the usual k-point, but gave no such state there. A DX centre isn't ruled out.", "These further numbers aren't settled. A state at a charge of 0 isn't counted, since some of the charge is in a band. If it is counted, then by HSE06's own states, at +1 and 0, (+1/0) lies 0.15 eV inside the conduction band. The energy of so spread an electron depends on the cell. At its one k-point, the perfect crystal's lowest empty level lies 0.60 eV above the conduction-band bottom, and the electron gains up to 0.09 eV by exchange with itself.", "A shallow level's depth isn't the hybrid's own, since the model takes its mass and permittivity from the study in r²SCAN. HSE06 often makes so wide a gap too narrow, by a few tenths of an eV or, in the widest, by over 2 eV, so levels may lie further from one edge or both than is given, and one just inside the true gap may be missed."], "on_the_method": {"known_error": "Twenty donors' levels were 0.13 eV from measured ones on average, but the eight deeper than 0.1 eV were 0.3 off and the worst 1.2."}}, "run_times": {"this_property": ["Our DFT code, r²SCAN single point (22 atoms, 36 k-points): 21 s on 4 vCPUs (Intel Xeon).", "Our DFT code, HSE06 single point (22 atoms, 12 k-points): 41 s on 16 vCPUs (Intel Xeon).", "Our DFT code, r²SCAN single point with band energies (22 atoms, 80 k-points, bands at 4 k-points): 26 s on 4 vCPUs (Intel Xeon).", "Our DFT code, r²SCAN DFPT Γ-point phonons, permittivity and Born charges with their ground state (22 atoms, 36 k-points, further k-points of its own for the field's response): 86 s on 16 vCPUs (Intel Xeon).", "pydefect, finite-size charge corrections, 9 runs: 2 to 3 s each on 4 vCPUs, summing to 21 s.", "Its runs, timed or not, include those on the perfect crystal, and the semilocal search for the defect's structures."]}}